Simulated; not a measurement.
{"material": "amorphous Co₇₄Fe₁₁Y₁₀B₅", "nominal_atomic_percent": {"B": 5.0, "Co": 74.0, "Fe": 11.0, "Y": 10.0}, "how_its_cells_were_made": "The learned potential PET-OMat-S 1.0 cooled 4 melts of about 100 atoms (starting temperature 3100 to 3700 K) at 86 to 100 K/ps, with its pressure corrected to DFT's, to 45% of their starting temperature, and then to 300 K in a few ps. VASP, in r²SCAN at one k-point, with collinear spin from a ferromagnetic start, then relaxed each glass's atoms and volume at 0 K. So fast a quench leaves more disorder than a real glass has, and the composition may really crystallise or unmix.", "cell": "Number 1 of 4. One cell's values scatter about the glass's.", "atoms_in_the_cell": {"B": 5, "Co": 73, "Fe": 11, "Y": 10}, "structure": {"method": "A learned potential's quench, relaxed in r²SCAN by VASP.", "cubic_cell_side_angstrom": 10.77, "positions_angstrom": {"B": [[0.02, 9.72, 5.4], [7.32, 9.8, 3.99], [8.49, 7.72, 10.44], [3.1, 8.9, 7.67], [7.96, 1.52, 5.65]], "Co": [[6.44, 2.18, 1.0], [6.04, 8.34, 5.01], [7.43, 6.05, 9.89], [6.66, 10.68, 1.79], [8.47, 1.13, 0.8], [4.36, 3.13, 1.39], [4.82, 4.43, 4.1], [0.43, 0.37, 8.65], [9.31, 4.52, 9.0], [4.84, 1.01, 7.63], [9.02, 10.66, 5.03], [2.33, 1.73, 1.99], [10.44, 6.65, 3.24], [8.16, 2.31, 9.1], [2.1, 10.08, 5.13], [4.45, 5.48, 2.07], [4.9, 7.97, 7.35], [6.57, 4.33, 2.46], [2.58, 9.96, 2.71], [9.02, 5.39, 1.55], [2.76, 7.27, 6.41], [5.62, 2.75, 9.61], [0.87, 3.11, 5.43], [0.44, 0.74, 6.24], [2.56, 0.2, 7.58], [3.12, 9.02, 0.42], [3.79, 0.61, 4.14], [10.03, 8.82, 9.52], [0.61, 5.89, 1.26], [6.19, 0.48, 5.11], [9.22, 1.36, 7.24], [8.78, 9.86, 2.48], [10.02, 1.12, 2.7], [9.8, 9.66, 7.32], [9.8, 7.96, 1.33], [4.3, 9.95, 6.14], [3.06, 2.93, 3.81], [5.79, 4.74, 0.25], [8.58, 7.51, 8.29], [1.09, 7.7, 10.57], [4.11, 7.89, 2.16], [4.95, 6.99, 10.74], [4.3, 0.4, 1.62], [8.03, 9.55, 0.15], [2.37, 4.16, 1.11], [9.07, 0.26, 9.48], [2.81, 6.44, 0.74], [8.76, 5.05, 3.81], [6.42, 0.48, 9.94], [4.83, 2.46, 5.49], [2.75, 1.76, 5.95], [9.62, 2.3, 4.69], [6.48, 8.11, 9.43], [6.75, 5.78, 4.59], [0.72, 5.51, 5.23], [1.86, 9.38, 9.23], [2.66, 6.17, 3.66], [7.77, 1.13, 3.44], [3.7, 4.55, 9.93], [5.4, 9.39, 0.34], [6.89, 4.28, 8.53], [3.02, 5.37, 7.77], [5.24, 9.72, 3.31], [1.17, 9.1, 6.98], [2.91, 4.45, 5.67], [4.65, 6.37, 5.48], [0.12, 9.45, 3.39], [4.46, 9.73, 8.95], [3.2, 7.33, 9.15], [7.89, 3.83, 0.13], [1.56, 7.93, 2.23], [1.43, 5.22, 9.88], [5.79, 4.48, 6.41]], "Fe": [[4.19, 3.31, 7.72], [6.81, 6.74, 6.95], [8.52, 3.08, 2.38], [6.7, 2.3, 7.14], [9.89, 6.25, 10.28], [1.15, 7.86, 4.8], [7.07, 3.17, 4.6], [1.19, 1.08, 3.94], [5.19, 5.85, 8.61], [3.61, 8.32, 4.38], [5.46, 1.98, 3.13]], "Y": [[3.22, 1.39, 10.06], [7.12, 10.03, 7.4], [8.88, 7.85, 5.18], [0.47, 10.43, 0.75], [10.55, 2.93, 0.09], [0.41, 6.68, 7.76], [0.51, 3.88, 3.06], [1.08, 3.1, 7.93], [8.89, 4.38, 6.44], [7.0, 7.42, 2.12]]}}, "density": {"method": "The volume that VASP's r²SCAN gave after the learned potential's quench.", "known_error": "Against 31 measured amorphous metals it was 3% high on average, and its root-mean-square error in a change was 9%.", "g_per_cm3": 7.79}}